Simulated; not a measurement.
{"formula": "Nb3Co3Ir2", "space_group": "Pmmm", "property": "magnetic ground state among collinear orders", "method": {"name": "r²SCAN", "program": "dft", "known_error": "On metals of V to Ni other than oxides and halides in our tests, it told rightly whether a magnet has a net moment or is an antiferromagnet in 82 of 96, made strong magnets' net moments 14% too large on average, and gave moments to 13 of 22 that have no magnetic order. Its competing phases and elements may have used any of our builds. Put on one zero, their energies agreed within 0.13 meV per atom in nine of ten, but about one magnetic run in fifty ended in another state."}, "notes": ["The moments are spins alone, and a site's is that within a sphere whose radius is about 0.4 of its atom's shortest bond.", "A label such as Nb1 counts that element's sites, in the structure's order.", "The values with spin–orbit coupling rest on a further run, with no atom moved and the spins started along c. All the others leave it out.", "r²SCAN puts the magnetic metals Cr, Fe and Co too low in energy beside many of their compounds, so one that has been made can seem unstable, most of all where that element is among its competing phases.", "Plain r²SCAN's moments in the antiferromagnetic metals that we tested were about right where the measured ones are large, but 1 to 2 μB too high where those are about 2 μB or less. Plain r²SCAN also gives moments, small or large, to many metals that have no magnetic order."], "caution": "Some of these results are doubtful; see the notes after them.", "values": {"magnetic_order": "antiferromagnetic", "kind_of_order_is_decided_in_this_method": true, "net_moment_μB_per_formula_unit": 0.0, "site_moments_μB": {"Nb1": [0.13, -0.13], "Co1": [0.77, -0.77], "Co2": [1.67, -1.67], "Co3": [0.93, -0.93]}, "with_spin_orbit": {"sizes_of_spin_moments_μB": {"Co": {"from": 0.6, "to": 1.67}}}, "without_it_on_the_same_k_points": {"sizes_of_spin_moments_μB": {"Co": {"from": 0.65, "to": 1.67}}}, "list_of_orders": [{"order": "the ground state's order (spins opposed in half of the Co1–Co3 pairs at 2.68 Å, all of the Co1–Co1 pairs at 3.71 Å, all at 3.88 Å and none of the Co2–Co3 pairs at 3.95 Å)", "energy_meV_per_magnetic_atom": -9.4}, {"order": "spins opposed in half of the Co1–Co3 pairs at 2.68 Å, all of the Co1–Co1 pairs at 3.71 Å, none at 3.88 Å and all of the Co2–Co3 pairs at 3.95 Å", "energy_meV_per_magnetic_atom": -5.5}, {"order": "spins opposed in all of the Co1–Co1 pairs at 3.71 Å and all at 3.88 Å (1.0 to 1.7 μB on only 2/3 of the Co)", "energy_meV_per_magnetic_atom": -3.6}, {"order": "parallel spins", "energy_meV_per_magnetic_atom": 0}]}, "structure": {"cell": {"a": 3.739, "b": 3.839, "c": 7.891}, "sites": [["Nb", "1a", 0, 0, 0], ["Nb", "2r", 0, 0.5, 0.2747], ["Co", "1c", 0, 0, 0.5], ["Co", "1f", 0.5, 0.5, 0], ["Co", "1h", 0.5, 0.5, 0.5], ["Ir", "2s", 0.5, 0, 0.267]], "relaxed_in": "r²SCAN", "starting_structure": "a calculated one from the Alexandria database"}, "ground_state": {"method": "r²SCAN", "program": "dft", "energy_above_hull_meV_per_atom": 81}, "notes_on_the_results": {"notes": ["By their coarse meshes of k-points, the list's energies can be several meV off.", "Spins are opposed in half of the Co1–Co3 pairs at 2.68 Å and in all of the Co1–Co1 pairs at 3.74 Å. The spins form alternating (110) layers, 2.7 Å apart.", "This is the lowest state found from 15 collinear starts. The list's distances and energies, per Co, are from rougher runs with fewer k-points, on the structure relaxed from parallel spins. With the two compared states relaxed and with the full k-points, this state lies 10.5 meV per Co below parallel spins. The list leaves out further states, from −1.4 up.", "In its magnetic order, a distortion strains the crystal by up to 0.3%, which is averaged out in the structure that is given."]}}